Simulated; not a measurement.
{"formula": "La3Pd4Si2", "space_group": "C2/m", "property": "optical response and colour of a metal", "method": {"name": "r²SCAN", "program": "dft", "known_error": "In our tests on 21 metals, its reflectance near 633 nm missed the measured one by 4 percentage points in the median, but by 19 to 28 in copper, TiN and AuAl₂, and in an earlier test by 38 in VN."}, "notes": ["The spectrum is that of independent particles, without local fields or spin–orbit coupling. The free electrons' damping isn't calculated, but taken as 0.1 eV. The transitions between bands are smeared by 0.1 eV, and their lifetimes, which would smooth peaks and dips, are left out.", "A reflectance is a flat surface's at normal incidence, and the colour is that of its mirror reflection in daylight. They and ε are means over polarisations. The film is free-standing and has that mean ε, and the sunlight is AM1.5G. The sphere is far smaller than the wavelength, and a value for a range is a mean over photon energy.", "r²SCAN misplaces the f levels of La, so the transitions from or to them are unreliable.", "The lowest plasmon is taken as the first energy at which ε₁ rises through zero with an ε₂ under 2, or under 5 if that zero is sharp. The strongest peak of energy loss can lie far higher. Over 8 eV ε₁ often grazes zero, so the plasmon can be many eV wide, and another zero could have counted. Its energy hasn't been tested against measurement."], "structure": {"cell": {"a": 11.228, "b": 4.308, "c": 8.634, "beta": 103.79}, "sites": [["La", "2a", 0, 0, 0], ["La", "4i", 0.3299, 0, 0.3303], ["Pd", "4i", 0.0578, 0, 0.3783], ["Pd", "4i", 0.2864, 0, 0.9253], ["Si", "4i", 0.3956, 0, 0.7144]], "relaxed_in": "r²SCAN", "starting_structure": "a calculated one from the Alexandria database"}, "values": {"unscreened_plasma_energy_of_free_electrons_eV": 2.97, "least_unscreened_plasma_energy_over_polarisations_eV": 1.71, "polarisation_of_plasmon_and_onset": "in the direction in which the crystal conducts best", "lowest_plasmon_eV": 12.01, "interband_onset_eV": null, "reflectance_percent": {"450 nm": 44, "550 nm": 47, "633 nm": 57, "650 nm": 58}, "permittivity_at_633_nm": {"ε1": -5.5, "ε2": 13}, "interband_ε2": {"0.5 eV": 70, "0.75 eV": 46, "1 eV": 32, "1.25 eV": 26, "1.5 eV": 23, "2 eV": 12, "3 eV": 9.9, "5 eV": 7.6}, "plasmonic_quality_−ε1/ε2_at_633_nm": 0.42, "colour_CIELAB": {"L*": 75, "a*": 7, "b*": 4, "C*": 8}, "sunlight_absorbed_by_an_opaque_piece_percent": 43, "daylight_through_a_10_nm_film_percent": 38, "width_of_hyperbolic_range_eV": 0.0, "absorption_of_a_small_sphere_in_water_um2_per_um3": {"400 to 700 nm": 21, "700 to 1350 nm": 5.7}, "mean_interband_ε2_from_800_to_2500_nm": 36}, "ground_state": {"method": "r²SCAN", "program": "dft", "energy_above_hull_meV_per_atom": 39, "magnetic_order": "none"}, "notes_on_the_results": {"notes": ["The free electrons' plasma energy is 2.97 eV (3.5 along b, 3.4 at 24° from c and 1.7 at 38° from a). The plasmon is given for light polarised in the direction in which the crystal conducts best. That polarisation's ε₁ first rises through zero at 3.35 eV, but with an ε₂ of 8.0 that is too damped to count as a plasmon. The lowest zero that is sharp, or has little loss, is the plasmon at 12.01 eV.", "For light polarised in the direction in which the crystal conducts best, the ε₂ of the transitions between bands is already over 1 at 0.3 eV, the lowest energy that is looked at, so no onset is given. A clear window, in which it stays under 1 just above the plasmon, is looked for only where the plasmon lies under 5 eV.", "At 633 nm, by axis, ε is −8.2 + 14i along b, −5.7 + 13i at 16° from c and −2.5 + 13i at 29° from a. Depending on the polarisation, the reflectance runs from 51 to 62%, a contrast of 12 points by the unrounded values.", "The absorption of a small sphere of it in water has no strong, clear peak between 0.5 and 5 eV, but rises to 64 μm² per μm³ by 5 eV. The sphere's plasmon needs ε₁ near −3.5 and a small ε₂.", "From 2.14 eV to 3.48 eV, ε₁ is negative for one polarisation and positive for another, and that is the widest of several such stretches. But to count as hyperbolic it has to be larger in size than ε₂ in both, and no such range is 0.05 eV wide. Within that stretch it comes nearest at 3.07 eV, where ε is −2.2 + 9.0i along b and 2.8 + 11i at 44° from a."]}, "run_times": {"this_property": ["r²SCAN single point with independent-particle optics (9 atoms, 300 k-points, 172 bands, k·p interpolation between the k-points): 2.2 min on 4 vCPUs (AMD EPYC)."]}}